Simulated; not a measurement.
{"formula": "Hf2Pd6Au", "space_group": "C2/m", "property": "optical response and colour of a metal", "method": {"name": "r²SCAN", "program": "dft", "known_error": "In our tests on 21 metals, its reflectance near 633 nm missed the measured one by 4 percentage points in the median, but by 19 to 28 in copper, TiN and AuAl₂, and in an earlier test by 38 in VN."}, "notes": ["The spectrum is that of independent particles, without local fields or spin–orbit coupling. The free electrons' damping isn't calculated, but taken as 0.1 eV. The transitions between bands are smeared by 0.1 eV, and their lifetimes, which would smooth peaks and dips, are left out.", "A reflectance is a flat surface's at normal incidence, and the colour is that of its mirror reflection in daylight. They and ε are means over polarisations. The film is free-standing and has that mean ε, and the sunlight is AM1.5G. The sphere is far smaller than the wavelength, and a value for a range is a mean over photon energy.", "The lowest plasmon is taken as the first energy at which ε₁ rises through zero with an ε₂ under 2, or under 5 if that zero is sharp."], "values": {"unscreened_plasma_energy_of_free_electrons_eV": 3.55, "least_unscreened_plasma_energy_over_polarisations_eV": 3.36, "polarisation_of_plasmon_and_onset": "in the direction in which the crystal conducts best", "lowest_plasmon_eV": null, "interband_onset_eV": null, "reflectance_percent": {"450 nm": 51, "550 nm": 50, "633 nm": 49, "650 nm": 50}, "permittivity_at_633_nm": {"ε1": 6.5, "ε2": 20}, "interband_ε2": {"0.5 eV": 46, "0.75 eV": 32, "1 eV": 26, "1.25 eV": 25, "1.5 eV": 23, "2 eV": 20, "3 eV": 18, "5 eV": 9.8}, "colour_CIELAB": {"L*": 76, "a*": 0, "b*": 0, "C*": 0}, "sunlight_absorbed_by_an_opaque_piece_percent": 46, "daylight_through_a_10_nm_film_percent": 22, "width_of_hyperbolic_range_eV": 0.0, "absorption_of_a_small_sphere_in_water_um2_per_um3": {"400 to 700 nm": 12, "700 to 1350 nm": 5.2}, "mean_interband_ε2_from_800_to_2500_nm": 28}, "structure": {"cell": {"a": 9.018, "b": 4.013, "c": 8.453, "beta": 108.55}, "sites": [["Hf", "4i", 0.3246, 0, 0.7655], ["Pd", "4i", 0.0027, 0, 0.3328], ["Pd", "4i", 0.3346, 0, 0.1095], ["Pd", "4i", 0.3373, 0, 0.4459], ["Au", "2a", 0, 0, 0]], "relaxed_in": "r²SCAN", "starting_structure": "a calculated one from the Alexandria database"}, "ground_state": {"method": "r²SCAN", "program": "dft", "energy_above_hull_meV_per_atom": 94, "magnetic_order": "none"}, "notes_on_the_results": {"notes": ["The free electrons' plasma energy is 3.55 eV (3.8 at 40° from c, 3.5 at 21° from a and 3.4 along b). The plasmon is given for light polarised in the direction in which the crystal conducts best. That polarisation's ε₁ first rises through zero at 0.98 eV, but with an ε₂ of 29 that is too damped to count as a plasmon. That polarisation has no plasmon up to 24 eV.", "For light polarised in the direction in which the crystal conducts best, the ε₂ of the transitions between bands is already over 1 at 0.3 eV, the lowest energy that is looked at, so no onset is given.", "At 633 nm, depending on the polarisation, the reflectance runs from 48 to 52%, a contrast of 4 points.", "The absorption of a small sphere of it in water has no strong, clear peak between 0.5 and 5 eV, but rises to 55 μm² per μm³ by 5 eV. The sphere's plasmon needs ε₁ near −3.5 and a small ε₂.", "From 3.51 eV to 4.10 eV, ε₁ is negative for one polarisation and positive for another, and that is the widest of several such stretches. But to count as hyperbolic it has to be larger in size than ε₂ in both, and no such range is 0.05 eV wide. Within that stretch it comes nearest at 3.97 eV, where ε is −1.6 + 16i at 43° from a and 1.6 + 16i at 24° from c."]}, "run_times": {"this_property": ["r²SCAN single point with independent-particle optics (9 atoms, 480 k-points, 240-point k-mesh for the optics, 175 bands, k·p interpolation between the k-points): 48 s on 16 vCPUs (Intel Xeon)."]}}